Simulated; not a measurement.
{"formula": "BaSe", "space_group": "Fm-3m", "property": "the optical frequencies, with the atoms that move in each", "method": {"name": "lattice dynamics at Γ, starting from the crystal as relaxed in r²SCAN-L", "program": "VASP 6.6.1", "run_in": "r²SCAN-L", "as_run": ["VASP calculated the vibrations at Γ from displacements in r²SCAN-L, for the relaxed crystal."], "in_general": "The harmonic frequencies at the zone centre of the primitive cell are calculated in the ground state's own method and magnetic order, for a metal or an insulator. They leave out the longitudinal shift, anharmonicity and the rest of the zone, so they can't show that a crystal is stable. Against 15 or more crystals' measurements, r²SCAN's and HSE06's highest frequency was typically 2 or 3% off, more if soft. Our DFT code gives the force constants, or VASP the forces on displaced atoms, from which our own scripts take them. The scripts impose the crystal's symmetry and the acoustic sum rule, and find the modes."}, "notes": ["VASP calculated the vibrations at Γ from displacements in r²SCAN-L, for the relaxed crystal."], "values": {"lowest_optical_vibration_at_Γ_in_cm⁻¹": 107, "highest_vibration_at_Γ_without_the_longitudinal_shift_in_cm⁻¹": 107}, "structure": {"cell": {"a": 6.622}, "sites": [["Ba", "4a", 0, 0, 0], ["Se", "4b", 0.5, 0.5, 0.5]], "relaxed_in": "r²SCAN-L", "starting_structure": "a measured one from the Crystallography Open Database"}, "notes_on_the_results": {"notes": ["Optical vibrations at Γ in cm⁻¹: 107 (×3). Its kinetic energy is 63% Se and 37% Ba. In a polar crystal these are the transverse frequencies.", "Each element's frequency in cm⁻¹, if one of its atoms moved in every primitive cell, all in step, with the other atoms held, as a root mean square over sites and directions: Ba 65 and Se 85. The root mean square of all the frequencies at Γ, with the three acoustic ones as zero, is 76 cm⁻¹."]}, "run_times": {"this_calculation": ["VASP, r²SCAN-L forces in one displaced cell for Γ phonons, 2 runs (2 atoms, 6×6×6 k-mesh): 50 to 56 s each on 16 vCPUs (AMD EPYC)."]}}